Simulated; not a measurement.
{"series": "A free film of a compound in the phase monoclinic (P2₁/c) with (-101) faces, 12 layers of cations thick, at its crystal's own lattice, bare", "what_changes": "the compound", "about": "These values are gathered from the members' own records, and the series may have further members that aren't given here. A pair of members is compared in the methods that have both. The methods disagree on it if two put it in opposite orders, each by more than any stated margin, and it's otherwise too close to tell if one is within that margin. Signs are counted likewise. A percentage is null where the mean size is within the margin. Agreement between methods doesn't show that they're right.", "quantities": [{"quantity": "the mean surface energy of its two faces, in J/m²", "methods_and_checks": ["Single points, in VASP unless another code is named, on r²SCAN+rVV10 structures that the learned potential PET-MAD searched, at 0 K with static nuclei. One-shot HSE06 is HSE06's energy and levels on r²SCAN+rVV10's orbitals, without self-consistency. r²SCAN+rVV10's bare surface energies, as means over Wulff shapes, against 17 measured on oxides, nearly all by calorimetry on powders: 28% off on average (our mark is 25%), and 7 are too large in size; the changes between them are 79% off (mark 50%), and 37 of 49 go the right way. This missed our marks. The measurements disagree too: monoclinic ZrO2 has 3.45 J/m² by its heat of solution (Radha et al., 2009), and 1.93 by that of adsorbing water (Drazin and Castro, 2015). r²SCAN+rVV10's shifts of the outer atoms, against 18 from diffraction on TiO2, Al2O3, MgO and ZnO: 64% off on average (our mark is 40%), and 12 are too large in size; 16 of 18 have the right sign. This missed our marks. A search with twice the effort, from another seed, found a lower form, by over 0.02 J/m², in 0 of 40 bare films that keep their phase. The largest gain was 0.00 J/m², or 0% of their mean surface energy. The records give the forms so found, but a film with no such start may have missed as much."], "members": [{"member": "HfO2", "r²SCAN+rVV10": 1.85, "r²SCAN": 1.613, "PBEsol": 1.494, "LDA": 1.714, "one-shot HSE06": 1.469}, {"member": "ZrO2", "r²SCAN+rVV10": 1.653, "r²SCAN": 1.464, "PBEsol": 1.341, "LDA": 1.517, "one-shot HSE06": 1.366}, {"member": "Hf0.5Zr0.5O2", "r²SCAN+rVV10": 1.746, "r²SCAN": 1.524, "PBEsol": 1.416, "LDA": 1.628, "one-shot HSE06": 1.401}], "agreement": {"margin": 0.02, "all methods": {"on_each_member's_sign": {"agree": 3, "disagree": 0}, "on_each_pair's_order": {"agree": 3, "disagree": 0}}, "r²SCAN against r²SCAN+rVV10": {"on_each_member's_sign": {"agree": 3, "disagree": 0}, "on_each_pair's_order": {"agree": 3, "disagree": 0}, "mean_difference": -0.216, "mean_absolute_difference_as_percent_of_the_mean_size": 12.3, "mean_absolute_difference_in_changes_between_members_as_percent_of_their_mean_size": 24.4}, "PBEsol against r²SCAN+rVV10": {"on_each_member's_sign": {"agree": 3, "disagree": 0}, "on_each_pair's_order": {"agree": 3, "disagree": 0}, "mean_difference": -0.333, "mean_absolute_difference_as_percent_of_the_mean_size": 19.0, "mean_absolute_difference_in_changes_between_members_as_percent_of_their_mean_size": 22.3}, "LDA against r²SCAN+rVV10": {"on_each_member's_sign": {"agree": 3, "disagree": 0}, "on_each_pair's_order": {"agree": 3, "disagree": 0}, "mean_difference": -0.13, "mean_absolute_difference_as_percent_of_the_mean_size": 7.4, "mean_absolute_difference_in_changes_between_members_as_percent_of_their_mean_size": 9.1}, "one-shot HSE06 against r²SCAN+rVV10": {"on_each_member's_sign": {"agree": 3, "disagree": 0}, "on_each_pair's_order": {"agree": 3, "disagree": 0}, "mean_difference": -0.338, "mean_absolute_difference_as_percent_of_the_mean_size": 19.3, "mean_absolute_difference_in_changes_between_members_as_percent_of_their_mean_size": 47.7}}}, {"quantity": "the film's energy over the compound's usual crystal, in meV per cation", "methods_and_checks": ["Single points, in VASP unless another code is named, on r²SCAN+rVV10 structures that the learned potential PET-MAD searched, at 0 K with static nuclei. One-shot HSE06 is HSE06's energy and levels on r²SCAN+rVV10's orbitals, without self-consistency. r²SCAN+rVV10's bare surface energies, as means over Wulff shapes, against 17 measured on oxides, nearly all by calorimetry on powders: 28% off on average (our mark is 25%), and 7 are too large in size; the changes between them are 79% off (mark 50%), and 37 of 49 go the right way. This missed our marks. The measurements disagree too: monoclinic ZrO2 has 3.45 J/m² by its heat of solution (Radha et al., 2009), and 1.93 by that of adsorbing water (Drazin and Castro, 2015). r²SCAN+rVV10's shifts of the outer atoms, against 18 from diffraction on TiO2, Al2O3, MgO and ZnO: 64% off on average (our mark is 40%), and 12 are too large in size; 16 of 18 have the right sign. This missed our marks. A search with twice the effort, from another seed, found a lower form, by over 0.02 J/m², in 0 of 40 bare films that keep their phase. The largest gain was 0.00 J/m², or 0% of their mean surface energy. The records give the forms so found, but a film with no such start may have missed as much."], "members": [{"member": "HfO2", "r²SCAN+rVV10": 333.8, "r²SCAN": 291.1, "PBEsol": 269.5, "LDA": 309.3, "one-shot HSE06": 265.0}, {"member": "ZrO2", "r²SCAN+rVV10": 304.2, "r²SCAN": 269.4, "PBEsol": 246.7, "LDA": 279.2, "one-shot HSE06": 251.4}, {"member": "Hf0.5Zr0.5O2", "r²SCAN+rVV10": 318.1, "r²SCAN": 277.7, "PBEsol": 258.1, "LDA": 296.6, "one-shot HSE06": 255.3}], "agreement": {"margin": 3.0, "all methods": {"on_each_member's_sign": {"agree": 3, "disagree": 0}, "on_each_pair's_order": {"agree": 3, "disagree": 0}}, "r²SCAN against r²SCAN+rVV10": {"on_each_member's_sign": {"agree": 3, "disagree": 0}, "on_each_pair's_order": {"agree": 3, "disagree": 0}, "mean_difference": -39.3, "mean_absolute_difference_as_percent_of_the_mean_size": 12.3, "mean_absolute_difference_in_changes_between_members_as_percent_of_their_mean_size": 26.7}, "PBEsol against r²SCAN+rVV10": {"on_each_member's_sign": {"agree": 3, "disagree": 0}, "on_each_pair's_order": {"agree": 3, "disagree": 0}, "mean_difference": -60.6, "mean_absolute_difference_as_percent_of_the_mean_size": 19.0, "mean_absolute_difference_in_changes_between_members_as_percent_of_their_mean_size": 23.0}, "LDA against r²SCAN+rVV10": {"on_each_member's_sign": {"agree": 3, "disagree": 0}, "on_each_pair's_order": {"agree": 3, "disagree": 0}, "mean_difference": -23.7, "mean_absolute_difference_as_percent_of_the_mean_size": 7.4, "mean_absolute_difference_in_changes_between_members_as_percent_of_their_mean_size": 11.8}, "one-shot HSE06 against r²SCAN+rVV10": {"on_each_member's_sign": {"agree": 3, "disagree": 0}, "on_each_pair's_order": {"agree": 3, "disagree": 0}, "mean_difference": -61.5, "mean_absolute_difference_as_percent_of_the_mean_size": 19.3, "mean_absolute_difference_in_changes_between_members_as_percent_of_their_mean_size": 54.1}}}, {"quantity": "the film's gap, in eV", "methods_and_checks": ["Single points, in VASP unless another code is named, on r²SCAN+rVV10 structures that the learned potential PET-MAD searched, at 0 K with static nuclei. One-shot HSE06 is HSE06's energy and levels on r²SCAN+rVV10's orbitals, without self-consistency. The crystals' ionisation energies in HSE06, one-shot or self-consistent, against 9 from photoemission on oxides and GaN: 7% off on average (our mark is 10%), and 3 are too large in size; the changes between them are 71% off (mark 50%), and 24 of 27 go the right way. This missed our marks. A search with twice the effort, from another seed, found a lower form, by over 0.02 J/m², in 0 of 40 bare films that keep their phase. The largest gain was 0.00 J/m², or 0% of their mean surface energy. The records give the forms so found, but a film with no such start may have missed as much. One-shot gaps are wider than self-consistent ones by 10% in TiO2, 32% in CeO2, and within 5% of them in our other compounds that had both."], "members": [{"member": "HfO2", "r²SCAN+rVV10": 4.49, "one-shot HSE06": 5.71}, {"member": "ZrO2", "r²SCAN+rVV10": 4.23, "one-shot HSE06": 5.42}, {"member": "Hf0.5Zr0.5O2", "r²SCAN+rVV10": 4.34, "one-shot HSE06": 5.54}], "agreement": {"margin": 0.05, "one-shot HSE06 against r²SCAN+rVV10": {"on_each_member's_sign": {"agree": 3, "disagree": 0}, "on_each_pair's_order": {"agree": 3, "disagree": 0}, "mean_difference": 1.2, "mean_absolute_difference_as_percent_of_the_mean_size": 27.6, "mean_absolute_difference_in_changes_between_members_as_percent_of_their_mean_size": 11.5}}}, {"quantity": "the crystal's ionisation energy through the film's faces, as their mean, in eV", "methods_and_checks": ["Single points, in VASP unless another code is named, on r²SCAN+rVV10 structures that the learned potential PET-MAD searched, at 0 K with static nuclei. One-shot HSE06 is HSE06's energy and levels on r²SCAN+rVV10's orbitals, without self-consistency. The crystals' ionisation energies in HSE06, one-shot or self-consistent, against 9 from photoemission on oxides and GaN: 7% off on average (our mark is 10%), and 3 are too large in size; the changes between them are 71% off (mark 50%), and 24 of 27 go the right way. This missed our marks. A search with twice the effort, from another seed, found a lower form, by over 0.02 J/m², in 0 of 40 bare films that keep their phase. The largest gain was 0.00 J/m², or 0% of their mean surface energy. The records give the forms so found, but a film with no such start may have missed as much. One-shot gaps are wider than self-consistent ones by 10% in TiO2, 32% in CeO2, and within 5% of them in our other compounds that had both."], "members": [{"member": "HfO2", "r²SCAN+rVV10": 6.99, "one-shot HSE06": 7.73}, {"member": "ZrO2", "r²SCAN+rVV10": 6.54, "one-shot HSE06": 7.27}, {"member": "Hf0.5Zr0.5O2", "r²SCAN+rVV10": 6.88, "one-shot HSE06": 7.61}], "agreement": {"margin": 0.05, "one-shot HSE06 against r²SCAN+rVV10": {"on_each_member's_sign": {"agree": 3, "disagree": 0}, "on_each_pair's_order": {"agree": 3, "disagree": 0}, "mean_difference": 0.733, "mean_absolute_difference_as_percent_of_the_mean_size": 10.8, "mean_absolute_difference_in_changes_between_members_as_percent_of_their_mean_size": 2.2}}}, {"quantity": "the mean surface stress, in N/m", "methods_and_checks": ["Single points, in VASP unless another code is named, on r²SCAN+rVV10 structures that the learned potential PET-MAD searched, at 0 K with static nuclei. One-shot HSE06 is HSE06's energy and levels on r²SCAN+rVV10's orbitals, without self-consistency. It hasn't been checked against measurements. A search with twice the effort, from another seed, found a lower form, by over 0.02 J/m², in 0 of 40 bare films that keep their phase. The largest gain was 0.00 J/m², or 0% of their mean surface energy. The records give the forms so found, but a film with no such start may have missed as much."], "members": [{"member": "HfO2", "r²SCAN+rVV10": 1.75}, {"member": "ZrO2", "r²SCAN+rVV10": -0.92}, {"member": "Hf0.5Zr0.5O2", "r²SCAN+rVV10": 1.27}]}]}